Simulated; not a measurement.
{"formula": "CaGa2O4", "space_group": "P2_1/c", "property": "point defect", "of": {"defect": "Pm on Ca's site", "site": ["Ca", "4e", 0.4615, 0.236, 0.1468]}, "method": {"name": "r²SCAN supercell at one k-point, searched from several starting structures in PBEsol, relaxed in VASP, given its energies by single points in our DFT code, corrected for its size, and set against HSE06's band edges, with the 4f electrons of Pm held in the core, as many as Pm³⁺ has", "program": "VASP 6.6.1 for the supercells' structures, with our DFT code for their energies, our DFT code for the band edges and the permittivity, and pydefect 0.10.1 for the correction", "known_error": "This sort of defect wasn't checked systematically, but donors' levels deeper than 0.1 eV were 0.4 eV from measured ones on average, and anion vacancies' 0.6 eV; any level at which the 4f shell of Pm gains or loses an electron is missing, and so is any charge that needs one; formation energies were 0.5 eV off for Schottky and Frenkel pairs, nearly all in halides, and a like calculation of neutral oxygen vacancies was 0.8 eV off. All those tests but the oxygen vacancies' had VASP's energies for the supercells, and not our DFT code's. The cells weren't relaxed again in our DFT code, which would usually change the energies only slightly."}, "notes": ["Charges from +1 to −1 were calculated, in a supercell of 112 atoms whose images lie 11.9 Å apart. There, at one mean-value k-point, away from Γ, VASP relaxed eleven defect structures with PBEsol, and then, with r²SCAN, the best at each charge that the defect held. A relaxation stops, often at its first step in the second functional, once it is predicted to gain under 4 meV more in the first or 8 meV in the second, and that gain is counted. One that runs out of steps may have up to 50 meV left. The size correction (after Kumagai and Oba) uses a static permittivity of 9.2 to 11.5 by axis. Of two sites it is on the one that is lowest at a charge of +1, by 0.07 eV in PBEsol. Its other charges were started only there, and on another site its levels may differ.", "The remaining notes are on the crystal's structure and ground state.", "The gap in r²SCAN is typically 20 to 30% too narrow, by our tests."], "caution": "Some of these results are doubtful; see the notes after them.", "structure": {"cell": {"a": 7.967, "b": 8.807, "c": 10.588, "beta": 94.86}, "sites": [["Ca", "4e", -0.0009, 0.2127, 0.1297], ["Ca", "4e", 0.4615, 0.236, 0.1468], ["Ga", "4e", 0.1749, 0.554, 0.1392], ["Ga", "4e", 0.2356, 0.059, 0.3698], ["Ga", "4e", 0.2898, 0.6096, 0.6177], ["Ga", "4e", 0.3011, 0.0951, 0.8907], ["O", "4e", 0.029, 0.5285, 0.825], ["O", "4e", 0.1362, 0.7426, 0.0702], ["O", "4e", 0.2085, 0.0703, 0.044], ["O", "4e", 0.2317, 0.2454, 0.2856], ["O", "4e", 0.2753, 0.0848, 0.5411], ["O", "4e", 0.2752, 0.587, 0.303], ["O", "4e", 0.3723, 0.5633, 0.7819], ["O", "4e", 0.4871, 0.6639, 0.5525]], "relaxed_in": "r²SCAN", "starting_structure": "a measured one from the Crystallography Open Database"}, "values": {"host_band_gap_eV": 4.88, "stable_charges": [1, 0], "further_charges_may_be_stable": true, "transition_levels": [{"charges": "+1/0", "above_valence_band_eV": 4.83, "below_conduction_band_eV": 0.05, "kind": "shallow donor"}], "formation_energy_with_fermi_level_at_valence_band_top_eV": {"+1": -3.17, "0": 1.66}, "formation_energy_with_fermi_level_in_mid_gap_eV": -0.73, "growth_for_these_energies": {"favours_the_defect": "most", "chemical_potentials_from_elements_at_0_K_eV": {"Pm": -4.62, "Ca": -3.33}, "in_equilibrium_with": ["solid CaGa₄O₇ from the Materials Project", "solid Ca₃Ga₄O₉ from the Materials Project", "solid GaO from our own calculations", "solid Pm₃Ga₅O₁₂ from OQMD"]}}, "ground_state": {"method": "r²SCAN", "program": "our DFT code", "energy_above_hull_meV_per_atom": 1, "magnetic_order": "none"}, "notes_on_the_results": {"notes": ["Aligned by the mean electrostatic potential, HSE06's valence-band top lies 0.77 eV below r²SCAN's, and its conduction-band bottom 0.35 eV above r²SCAN's, whose gap is 3.76 eV with the supercell's settings. Unless it is said below, a deep level stays put while those edges move, so its depth changes by that edge's shift.", "The formation energies and levels are from single points in our DFT code with r²SCAN, at the same k-point, on the structures that VASP relaxed: the perfect cell's and the defect's at a charge of +1. The elements' energies are our DFT code's too, as the chemical potentials are. The structures, the spins, the orbitals that decide which states count and the band masses are VASP's. So are r²SCAN's own gap and band edges above. Our DFT code holds the 4f electrons of Pm in the core too, with an f projector that was set by agreement with VASP.", "The level (+1/0) is shallow: no deeper state of its electron was found by a search that began in PBEsol, and a hydrogen-like model with a calculated band mass of 0.38 free-electron masses binds it by roughly 0.047 eV.", "At a charge of +1, it has 7 O at 2.30 to 2.76 Å, where Ca had 6 O at 2.27 to 2.65 Å.", "These energies put the crystal 1 meV per atom above its competing phases of other formulas, which is within the functional's error, so it is taken as level with them, which narrows the chemical potentials' range or fixes them.", "The 4f electrons of Pm are held in the core, so any band edge, level or trapping that they would bring is left out. At a charge of −1 the extra electrons spread widely from each of the search's usual starting structures that settled in PBEsol, whose conduction band lies too low. So four distorted starting structures were relaxed again at a k-point where that band lies 0.54 eV higher. None gave a settled structure with those electrons localised in the gap. A DX centre isn't ruled out.", "O₂ is taken as no richer than at 1000 K and 1 bar, and all else is at 0 K. With the Fermi level less than 3.17 eV above the valence-band top its energy is below zero, so it would form until it had pushed the Fermi level back.", "Only the nearest neighbours are listed, so longer bonds may be left out. HSE06 often makes so wide a gap too narrow, by a few tenths of an eV or, in the widest, by over 2 eV, so levels may lie further from one edge or both than is given, and one just inside the true gap may be missed. The edges' error also passes into the formation energies of charged states, and of those with a shallow or localised carrier.", "Another form of this crystal is 3 meV per atom lower, so this one may be unstable to a distortion that this supercell can't hold."]}, "run_times": {"this_property": ["Our DFT code, r²SCAN single point, 2 runs: 14 s (56 atoms, 18 k-points) and 47 s (112 atoms, 1 k-point, charged cell) on 16 vCPUs.", "Our DFT code, r²SCAN single point (112 atoms, 1 k-point): 40 s on 4 vCPUs (Intel Xeon).", "Our DFT code, HSE06 single point (56 atoms, 8 k-points): 2.6 min on 32 vCPUs (AMD EPYC).", "Our DFT code, r²SCAN single point with band energies (56 atoms, 36 k-points, bands at 4 k-points): 22 s on 16 vCPUs (AMD EPYC).", "Our DFT code, r²SCAN DFPT Γ-point phonons, permittivity and Born charges with their ground state (56 atoms, 18 k-points, further k-points of its own for the field's response): 12 min on 16 vCPUs (AMD EPYC).", "pydefect, finite-size charge corrections, 10 runs: 2 to 4 s each on 4 vCPUs (AMD EPYC), summing to 24 s.", "Its runs, timed or not, include those on the perfect crystal, and any on an element, but not those behind its hull of competing phases."]}}